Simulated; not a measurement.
{"formula": "La5Te5S2", "space_group": "C2/m", "property": "orbital make-up of the electronic states", "method": {"name": "r²SCAN+rVV10, with Löwdin's projections of the states", "program": "our DFT code", "known_error": "In our tests on 61 crystals, our DFT code and VASP agreed within 0.05 eV on a centre and 1 point on a share nine times in ten, but another choice of orbitals often changes a share by 10 to 60% of itself, and typically moves a centre by 0.1 eV, or by 0.3 for an early metal's d and 0.7 for a metal's p."}, "notes": ["Our DFT code projects the states on free atoms' orbitals, made orthogonal by Löwdin's method, and our own script averages over energy, so counts and shares are approximate.", "A shell's centre is the mean energy of the middle 80% of its filled states, over all its element's atoms, and its marks are the means around their 10% and 90% points. Its count includes its share of the bonds, so a formally empty shell has one too.", "Energies are from the Fermi level, and states are counted down to −12 eV, or −17 for La 5d, Te 5s, Te 5p and S 3p. A shell may have gaps between its marks, so its centre is a mean and needn't be a level. Weight in a distant band can pull a mark far out, and the centre too.", "Densities of states are of both spins, and are converged to about 5%, except beside narrow peaks and in dips. Those at the Fermi level are averaged over about 0.1 eV, so beside a steep edge they take in its tail.", "The rest of the states lies in shells that aren't named, such as most elements' outer s, or in no orbital, as between the atoms. Most metals' empty p shells aren't projected on, so their neighbours' counts and shares take in part of that weight.", "The d shell of La is wide enough to take in part of the neighbours' states, so its weight in the filled states and at the Fermi level can be too high.", "The f shell of La is empty in the free atom, so its count is mixed in from other states, and its weight in the filled states and at the Fermi level depends much on the projection.", "These states are calculated without spin–orbit coupling, which would split Te 5p."], "values": {"filled_shells": {"La 5d": {"electrons_per_atom": 1.9, "centre_eV": null, "lower_mark_eV": null, "upper_mark_eV": -1.5}, "La 4f": {"electrons_per_atom": 0.2, "centre_eV": -2.88, "lower_mark_eV": -4.5, "upper_mark_eV": -1.1}, "Te 5s": {"electrons_per_atom": 1.7, "centre_eV": -11.74, "lower_mark_eV": -12.1, "upper_mark_eV": -11.4}, "Te 5p": {"electrons_per_atom": 4.5, "centre_eV": -3.38, "lower_mark_eV": -4.7, "upper_mark_eV": -2.2}, "S 3p": {"electrons_per_atom": 4.6, "centre_eV": -4.08, "lower_mark_eV": -4.9, "upper_mark_eV": -3.1}}, "states_at_the_fermi_level_per_eV_per_atom": 0.18, "mean_states_per_eV_per_atom_in_ranges_from_the_fermi_level": {"−1.5 to 0 eV": 0.056, "−0.3 to 0 eV": 0.16, "0 to 0.3 eV": 0.29, "0 to 1.5 eV": 3.03}, "shares_at_the_fermi_level_percent": {"La 5d": 74, "La 4f": 14, "Te 5p": 6, "S 3p": 1, "the rest": 5}, "states_at_the_fermi_level_per_eV_per_atom_of_its_element": {"La 5d": 0.32, "La 4f": 0.062, "Te 5s": 0.001, "Te 5p": 0.024, "S 3p": 0.012}}, "structure": {"cell": {"a": 14.693, "b": 4.399, "c": 12.879, "beta": 106.78}, "sites": [["La", "2a", 0, 0, 0], ["La", "4i", 0.1066, 0, 0.4009], ["La", "4i", 0.3248, 0, 0.2005], ["Te", "2d", 0, 0.5, 0.5], ["Te", "4i", 0.2513, 0, 0.6469], ["Te", "4i", 0.3351, 0, 0.945], ["S", "4i", 0.0426, 0, 0.7941]], "relaxed_in": "r²SCAN+rVV10", "starting_structure": "a calculated one from the Alexandria database"}, "ground_state": {"method": "r²SCAN+rVV10", "program": "our DFT code", "energy_above_hull_meV_per_atom": 41, "magnetic_order": "none"}, "notes_on_the_results": {"notes": ["Part of La 5d lies far down, among the s bands, which pull its lower mark down to −10.1 eV, and can pull its centre too, which comes out at −4.10 eV, so neither is given as a value.", "Within 1.5 eV of the Fermi level the density of states, per eV and atom and averaged over about 0.1 eV, is highest (9.20) at the upper end of that range. Unaveraged, it is under 0.002, as in a gap or a very light band, from about −1.48 to −0.83 eV."]}, "run_times": {"this_property": ["Our DFT code, r²SCAN+rVV10 single point with density of states (12 atoms, 243 k-points, 1,536-point k-mesh for the density of states): 1.9 min on 16 vCPUs (AMD EPYC)."]}}